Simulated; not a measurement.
{"series": "On fluorides and fluorinated surfaces, a metal atom takes 4 hfac in exchange for the surface's halide", "what_changes": "the surface", "about": "These values are gathered from the members' own records, and the series may have further members that aren't given here. A pair of members is compared in the methods that have both. The methods disagree on it if two put it in opposite orders, each by more than any stated margin, and it's otherwise too close to tell if one is within that margin. Signs are counted likewise. A percentage is null where the mean size is within the margin. Agreement between methods doesn't show that they're right.", "quantities": [{"quantity": "the energy to take up the last ligand from its acid, in eV", "methods_and_checks": ["A model of a step in thermal atomic layer etching. Materials and reagents are varied systematically, so this pair needn't be a known or workable etch. Each value is the energy of its equation's right side less the left, so a large positive one is a very unfavourable step. What isn't in square brackets is a gas. Each gas is the one written molecule, though some would condense or form dimers, as those of Al and Ga do strongly. Plane-wave PAW DFT, with no zero-point terms. Learned potentials proposed the structures, r²SCAN+rVV10 converged them, and any other method is a single point on those. RPBE has no dispersion term, so can put a state that dispersion binds, as it does a large adsorbed molecule, far too high. This sort missed our check against the temperatures at which chlorosilanes and TiCl₄ begin to etch fluoride powders, which tests only an order. Over 17 cases, the energy of an atom's whole removal from one flat face in r²SCAN+rVV10 put 28 of 38 like pairs (74%) in the measured order, where the mark was 75% and chance gives 50%. Those cases rest on seven slabs, and no other ligand or sort of surface was tested. With two or more ligands on the atom, one search alone can miss a far lower form. "], "members": [{"member": "HfF₄(-111)", "note": "[Hf with 3 hfac] + Hhfac → [Hf with 4 hfac] + HF. With 4 hfac, the Hf atom has moved 4.3 Å from its site, and is already partly removed. hfac is hexafluoroacetylacetonate. By a learned potential, the surface with 4 hfac on its Hf atom and 4 F fewer is metastable by about 1.0 eV. This slab ends otherwise than ZrF₄'s of the same face, with two terminal F on the site for one, so their difference isn't the element's.", "r²SCAN+rVV10": 1.58, "HSE06-D3(BJ)": 1.38, "rev-vdW-DF2": 1.08, "RPBE": -0.05, "ωB97M-V": 1.49}, {"member": "HfF₄(100)", "note": "[Hf with 3 hfac] + Hhfac → [Hf with 4 hfac] + HF. With 4 hfac, the Hf atom has moved 3.4 Å from its site, and is already partly removed. hfac is hexafluoroacetylacetonate. By a learned potential, the surface with 3 hfac on its Hf atom and 3 F fewer is metastable by about 1.4 eV. Its own record lists a doubt.", "r²SCAN+rVV10": 0.94, "HSE06-D3(BJ)": 1.15, "ωB97M-V": 0.85}, {"member": "HfF₄(100) with one added HfF₄ unit", "note": "[Hf with 3 hfac] + Hhfac → [Hf with 4 hfac] + HF. It starts from a rebuilt surface, 0.09 eV below the prepared one in r²SCAN+rVV10, in which the Hf atom has 6 F as neighbours. HSE06-D3(BJ), rev-vdW-DF2 and above all RPBE put the prepared surface below the rebuilt one, which shifts their values wherever only one side is rebuilt. With 3 hfac, 1 of the surface's own F has gone to a new site, and that state's energy includes this, on which the methods can differ much. hfac is hexafluoroacetylacetonate. Its own record lists a doubt.", "r²SCAN+rVV10": 0.44, "HSE06-D3(BJ)": 0.71, "rev-vdW-DF2": 0.68, "ωB97M-V": 0.42}, {"member": "SnF₄(001)", "note": "[Sn with 3 hfac] + Hhfac → [Sn with 4 hfac] + HF. With 3 hfac, the Sn atom has moved 2.7 Å from its site, and is already partly removed. With 4 hfac, the Sn atom has moved 5.5 Å from its site, and is already partly removed. hfac is hexafluoroacetylacetonate. By a learned potential, the surface with 3 hfac on its Sn atom and 3 F fewer is metastable by about 0.5 eV. Its own record lists a doubt.", "r²SCAN+rVV10": 0.74, "HSE06-D3(BJ)": 0.75, "rev-vdW-DF2": 0.63, "ωB97M-V": 0.63}, {"member": "amorphous HfF₄", "note": "[Hf with 3 hfac] + Hhfac → [Hf with 4 hfac] + HF. With 3 hfac, the Hf atom has moved 2.2 Å from its site. With 4 hfac, the Hf atom has moved 3.2 Å from its site, and is already partly removed. hfac is hexafluoroacetylacetonate. By a learned potential, the surface with 3 hfac on its Hf atom and 3 F fewer is metastable by about 0.8 eV. Its own record lists a doubt.", "r²SCAN+rVV10": 0.3, "HSE06-D3(BJ)": 0.38, "rev-vdW-DF2": 0.3, "RPBE": 0.54, "ωB97M-V": 0.27}, {"member": "amorphous HfOF₂", "note": "[Hf with 3 hfac] + Hhfac → [Hf with 4 hfac] + HF. It starts from a rebuilt surface, 0.24 eV below the prepared one in r²SCAN+rVV10, in which the Hf atom has moved 2.1 Å and has 6 F and 1 O as neighbours. With 3 hfac, the Hf atom has moved 2.4 Å from its place in the rebuilt surface. With 4 hfac, the Hf atom has moved 4.8 Å from its place in the rebuilt surface, and is already partly removed. hfac is hexafluoroacetylacetonate. By a learned potential, the surface with 3 hfac on its Hf atom and 3 F fewer is metastable by about 0.9 eV. Its own record lists a doubt.", "r²SCAN+rVV10": 0.63, "HSE06-D3(BJ)": 0.7, "rev-vdW-DF2": 0.46, "RPBE": 0.4, "ωB97M-V": 0.6}, {"member": "amorphous HfO₂ with 6.7 F per nm²", "note": "[Hf with 3 hfac] + Hhfac → [Hf with 4 hfac] + HF. It starts from a rebuilt surface, 0.21 eV below the prepared one in r²SCAN+rVV10, in which the Hf atom has 5 F and 1 O as neighbours. An O and an F beside that atom have traded sites. With 3 hfac, 1 of the surface's own O has changed site. That state's energy includes this, on which the methods can differ much. With 4 hfac, 2 of the surface's own O have changed site. That state's energy includes this, on which the methods can differ much. hfac is hexafluoroacetylacetonate. By a learned potential, the surface with 3 hfac on its Hf atom and 3 F fewer is metastable by about 0.7 eV. The whole face can rebuild to a lower form. Its own record lists a doubt.", "r²SCAN+rVV10": 0.86, "HSE06-D3(BJ)": 1.34, "rev-vdW-DF2": 1.26, "RPBE": 3.65, "ωB97M-V": 0.62}, {"member": "amorphous ZrF₄", "note": "[Zr with 3 hfac] + Hhfac → [Zr with 4 hfac] + HF. With 4 hfac, the Zr atom has moved 2.3 Å from its site, and is already partly removed. hfac is hexafluoroacetylacetonate. By a learned potential, the surface with 3 hfac on its Zr atom and 3 F fewer is metastable by about 0.6 eV. Its own record lists a doubt.", "HSE06-D3(BJ)": 0.9, "rev-vdW-DF2": 0.72, "RPBE": 0.79, "ωB97M-V": 1.03}, {"member": "fluorinated anatase TiO₂(101), with 10.3 F per nm²", "note": "[Ti with 3 hfac] + Hhfac → [Ti with 4 hfac] + HF. With 3 hfac, 1 of the surface's own O has changed site. That state's energy includes this, on which the methods can differ much. With 3 hfac, the Ti atom has moved 2.9 Å from its site, and is already partly removed. With 4 hfac, 1 of the surface's own O has changed site. That state's energy includes this, on which the methods can differ much. With 4 hfac, the Ti atom has moved 3.2 Å from its site, and is already partly removed. hfac is hexafluoroacetylacetonate. Its own record lists a doubt.", "r²SCAN+rVV10": 0.89, "HSE06-D3(BJ)": 1.41, "rev-vdW-DF2": 1.21, "RPBE": 3.07, "ωB97M-V": 0.98}, {"member": "fluorinated monoclinic HfO₂(-111), with 18.3 F per nm²", "note": "[Hf with 3 hfac] + Hhfac → [Hf with 4 hfac] + HF. It starts from a rebuilt surface, 1.19 eV below the prepared one in r²SCAN+rVV10, in which the Hf atom has already come out onto the surface, 6.3 Å from its site, and has 6 F as neighbours. An O and an F have also traded sites 8 Å from that atom, which gives 0.2 eV of that gain. With 3 hfac, 1 of the surface's own O has changed site. That state's energy includes this, on which the methods can differ much. With 3 hfac, the Hf atom has moved 6.5 Å from its place in the rebuilt surface. With 4 hfac, 1 of the surface's own O has changed site. That state's energy includes this, on which the methods can differ much. With 4 hfac, the Hf atom has moved 2.4 Å from its place in the rebuilt surface, and is already partly removed. hfac is hexafluoroacetylacetonate. The whole face can rebuild to a lower form. Its own record lists a doubt.", "HSE06-D3(BJ)": 0.82, "rev-vdW-DF2": 0.74, "RPBE": 2.08}, {"member": "fluorinated monoclinic ZrO₂(-111), with 18.0 F per nm²", "note": "[Zr with 3 hfac] + Hhfac → [Zr with 4 hfac] + HF. It starts from a rebuilt surface, 0.85 eV below the prepared one in r²SCAN+rVV10, in which the Zr atom has already come out onto the surface, 6.4 Å from its site, and has 6 F as neighbours. An O and an F have also traded sites 8 Å from that atom, which gives 0.2 eV of that gain. With 3 hfac, 1 of the surface's own O has changed site. That state's energy includes this, on which the methods can differ much. With 3 hfac, the Zr atom has moved 6.5 Å from its place in the rebuilt surface. With 4 hfac, 1 of the surface's own O has changed site. That state's energy includes this, on which the methods can differ much. With 4 hfac, the Zr atom has moved 2.4 Å from its place in the rebuilt surface, and is already partly removed. hfac is hexafluoroacetylacetonate. The whole face can rebuild to a lower form. Its own record lists a doubt.", "r²SCAN+rVV10": 0.49, "HSE06-D3(BJ)": 0.7, "rev-vdW-DF2": 0.65, "RPBE": 1.87, "ωB97M-V": 0.44}, {"member": "fluorinated rutile SnO₂(110), with 9.3 F per nm²", "note": "[Sn with 3 hfac] + Hhfac → [Sn with 4 hfac] + HF. With 3 hfac, 2 of the surface's own O have changed site. That state's energy includes this, on which the methods can differ much. With 3 hfac, the Sn atom has moved 6.3 Å from its site, and is already partly removed. With 4 hfac, 2 of the surface's own O have changed site. That state's energy includes this, on which the methods can differ much. With 4 hfac, the Sn atom has moved 5.6 Å from its site, and is already partly removed. hfac is hexafluoroacetylacetonate. By a learned potential, the surface with 3 hfac on its Sn atom and 3 F fewer is metastable by about 1.4 eV. Its own record lists a doubt.", "r²SCAN+rVV10": 1.0, "HSE06-D3(BJ)": 1.5, "rev-vdW-DF2": 1.15, "RPBE": 3.0, "ωB97M-V": 1.03}, {"member": "β-ZrF₄(-111)", "note": "[Zr with 3 hfac] + Hhfac → [Zr with 4 hfac] + HF. With 3 hfac, the Zr atom has moved 2.3 Å from its site, and is already partly removed. With 4 hfac, the Zr atom has moved 4.6 Å from its site, and is already partly removed. hfac is hexafluoroacetylacetonate. By a learned potential, the surface with 3 hfac on its Zr atom and 3 F fewer is metastable by about 0.4 eV. Its own record lists a doubt.", "r²SCAN+rVV10": 1.03, "HSE06-D3(BJ)": 0.75, "rev-vdW-DF2": 0.71, "RPBE": 0.1, "ωB97M-V": 1.09}, {"member": "β-ZrF₄(100)", "note": "[Zr with 3 hfac] + Hhfac → [Zr with 4 hfac] + HF. With 4 hfac, the Zr atom has moved 3.0 Å from its site, and is already partly removed. hfac is hexafluoroacetylacetonate. By a learned potential, the surface with 4 hfac on its Zr atom and 4 F fewer is metastable by about 0.4 eV. Its own record lists a doubt.", "r²SCAN+rVV10": 0.86, "ωB97M-V": 0.73}, {"member": "β-ZrF₄(100) with one added ZrF₄ unit", "note": "[Zr with 3 hfac] + Hhfac → [Zr with 4 hfac] + HF. It starts from a rebuilt surface, 0.06 eV below the prepared one in r²SCAN+rVV10, in which the Zr atom has 6 F as neighbours. HSE06-D3(BJ), rev-vdW-DF2 and above all RPBE put the prepared surface below the rebuilt one, which shifts their values wherever only one side is rebuilt. With 3 hfac, 1 of the surface's own F has gone to a new site, and that state's energy includes this, on which the methods can differ much. hfac is hexafluoroacetylacetonate. Its own record lists a doubt.", "r²SCAN+rVV10": 0.43, "HSE06-D3(BJ)": 0.7, "rev-vdW-DF2": 0.66, "RPBE": 1.89, "ωB97M-V": 0.42}]}, {"quantity": "the energy for the atom to leave with its ligands, in eV", "methods_and_checks": ["A model of a step in thermal atomic layer etching. Materials and reagents are varied systematically, so this pair needn't be a known or workable etch. Each value is the energy of its equation's right side less the left, so a large positive one is a very unfavourable step. What isn't in square brackets is a gas. Each gas is the one written molecule, though some would condense or form dimers, as those of Al and Ga do strongly. Plane-wave PAW DFT, with no zero-point terms. Learned potentials proposed the structures, r²SCAN+rVV10 converged them, and any other method is a single point on those. RPBE has no dispersion term, so can put a state that dispersion binds, as it does a large adsorbed molecule, far too high. This sort missed our check against the temperatures at which chlorosilanes and TiCl₄ begin to etch fluoride powders, which tests only an order. Over 17 cases, the energy of an atom's whole removal from one flat face in r²SCAN+rVV10 put 28 of 38 like pairs (74%) in the measured order, where the mark was 75% and chance gives 50%. Those cases rest on seven slabs, and no other ligand or sort of surface was tested. With two or more ligands on the atom, one search alone can miss a far lower form. "], "members": [{"member": "HfF₄(-111)", "note": "[Hf with 4 hfac] → [vacancy] + Hf(hfac)₄. With 4 hfac, the Hf atom has moved 4.3 Å from its site, and is already partly removed. By a learned potential, the surface with 4 hfac on its Hf atom and 4 F fewer is metastable by about 1.0 eV. This slab ends otherwise than ZrF₄'s of the same face, with two terminal F on the site for one, so their difference isn't the element's.", "r²SCAN+rVV10": 1.58, "HSE06-D3(BJ)": 1.1, "rev-vdW-DF2": 0.91, "RPBE": -1.44, "ωB97M-V": 1.5}, {"member": "HfF₄(100)", "note": "[Hf with 4 hfac] → [vacancy] + Hf(hfac)₄. With 4 hfac, the Hf atom has moved 3.4 Å from its site, and is already partly removed. By a learned potential, the surface with 4 hfac on its Hf atom and 4 F fewer is metastable by about 0.2 eV. Its own record lists a doubt.", "r²SCAN+rVV10": 2.54, "rev-vdW-DF2": 1.04, "ωB97M-V": 2.57}, {"member": "HfF₄(100) with one added HfF₄ unit", "note": "[Hf with 4 hfac] → [vacancy] + Hf(hfac)₄. It starts from a rebuilt surface, 0.09 eV below the prepared one in r²SCAN+rVV10, in which the Hf atom has 6 F as neighbours. HSE06-D3(BJ), rev-vdW-DF2 and above all RPBE put the prepared surface below the rebuilt one, which shifts their values wherever only one side is rebuilt. Its own record lists a doubt.", "r²SCAN+rVV10": 2.42, "HSE06-D3(BJ)": 1.42, "rev-vdW-DF2": 1.18, "ωB97M-V": 2.4}, {"member": "SnF₄(001)", "note": "[Sn with 4 hfac] → [vacancy] + Sn(hfac)₄. With 4 hfac, the Sn atom has moved 5.5 Å from its site, and is already partly removed. Its own record lists a doubt.", "r²SCAN+rVV10": 2.33, "HSE06-D3(BJ)": 1.62, "rev-vdW-DF2": 1.33, "RPBE": -1.64, "ωB97M-V": 2.25}, {"member": "amorphous HfF₄", "note": "[Hf with 4 hfac] → [vacancy] + Hf(hfac)₄. With 4 hfac, the Hf atom has moved 3.2 Å from its site, and is already partly removed. By a learned potential, the surface with 4 hfac on its Hf atom and 4 F fewer is metastable by about 0.3 eV. Its own record lists a doubt.", "r²SCAN+rVV10": 2.2, "HSE06-D3(BJ)": 1.42, "rev-vdW-DF2": 1.18, "RPBE": -2.42, "ωB97M-V": 2.18}, {"member": "amorphous HfOF₂", "note": "[Hf with 4 hfac] → [vacancy] + Hf(hfac)₄. It starts from a rebuilt surface, 0.24 eV below the prepared one in r²SCAN+rVV10, in which the Hf atom has moved 2.1 Å and has 6 F and 1 O as neighbours. With 4 hfac, the Hf atom has moved 4.8 Å from its place in the rebuilt surface, and is already partly removed. By a learned potential, the surface with 4 hfac on its Hf atom and 4 F fewer is metastable by about 0.6 eV. Its own record lists a doubt.", "r²SCAN+rVV10": 2.29, "HSE06-D3(BJ)": 1.4, "rev-vdW-DF2": 1.21, "RPBE": -2.62, "ωB97M-V": 2.31}, {"member": "amorphous HfO₂ with 6.7 F per nm²", "note": "[Hf with 4 hfac] → [vacancy] + Hf(hfac)₄. It starts from a rebuilt surface, 0.21 eV below the prepared one in r²SCAN+rVV10, in which the Hf atom has 5 F and 1 O as neighbours. An O and an F beside that atom have traded sites. With 4 hfac, 2 of the surface's own O have changed site. That state's energy includes this, on which the methods can differ much. Around the vacancy, 1 of the surface's own O has changed site. That state's energy includes this, on which the methods can differ much. By a learned potential, the surface with 4 hfac on its Hf atom and 4 F fewer is metastable by about 0.5 eV. The whole face can rebuild to a lower form. Its own record lists a doubt.", "r²SCAN+rVV10": 3.53, "HSE06-D3(BJ)": 2.68, "rev-vdW-DF2": 1.99, "RPBE": -3.55, "ωB97M-V": 3.85}, {"member": "amorphous ZrF₄", "note": "[Zr with 4 hfac] → [vacancy] + Zr(hfac)₄. With 4 hfac, the Zr atom has moved 2.3 Å from its site, and is already partly removed. By a learned potential, the surface with 4 hfac on its Zr atom and 4 F fewer is metastable by about 0.3 eV. Its own record lists a doubt.", "r²SCAN+rVV10": 1.81, "ωB97M-V": 1.68}, {"member": "fluorinated anatase TiO₂(101), with 10.3 F per nm²", "note": "[Ti with 4 hfac] → [vacancy] + Ti(hfac)₄. With 4 hfac, 1 of the surface's own O has changed site. That state's energy includes this, on which the methods can differ much. With 4 hfac, the Ti atom has moved 3.2 Å from its site, and is already partly removed. Around the vacancy, 1 of the surface's own O has changed site. That state's energy includes this, on which the methods can differ much. Its own record lists a doubt.", "r²SCAN+rVV10": 2.52, "HSE06-D3(BJ)": 1.92, "rev-vdW-DF2": 1.42, "RPBE": -2.98, "ωB97M-V": 2.52}, {"member": "fluorinated monoclinic HfO₂(-111), with 18.3 F per nm²", "note": "[Hf with 4 hfac] → [vacancy] + Hf(hfac)₄. It starts from a rebuilt surface, 1.19 eV below the prepared one in r²SCAN+rVV10, in which the Hf atom has already come out onto the surface, 6.3 Å from its site, and has 6 F as neighbours. An O and an F have also traded sites 8 Å from that atom, which gives 0.2 eV of that gain. With 4 hfac, 1 of the surface's own O has changed site. That state's energy includes this, on which the methods can differ much. With 4 hfac, the Hf atom has moved 2.4 Å from its place in the rebuilt surface, and is already partly removed. The whole face can rebuild to a lower form. Its own record lists a doubt.", "r²SCAN+rVV10": 2.8, "HSE06-D3(BJ)": 2.11, "rev-vdW-DF2": 1.58, "RPBE": -2.66, "ωB97M-V": 2.82}, {"member": "fluorinated monoclinic ZrO₂(-111), with 18.0 F per nm²", "note": "[Zr with 4 hfac] → [vacancy] + Zr(hfac)₄. It starts from a rebuilt surface, 0.85 eV below the prepared one in r²SCAN+rVV10, in which the Zr atom has already come out onto the surface, 6.4 Å from its site, and has 6 F as neighbours. An O and an F have also traded sites 8 Å from that atom, which gives 0.2 eV of that gain. With 4 hfac, 1 of the surface's own O has changed site. That state's energy includes this, on which the methods can differ much. With 4 hfac, the Zr atom has moved 2.4 Å from its place in the rebuilt surface, and is already partly removed. The whole face can rebuild to a lower form. Its own record lists a doubt.", "r²SCAN+rVV10": 2.71, "HSE06-D3(BJ)": 2.18, "rev-vdW-DF2": 1.64, "RPBE": -2.47, "ωB97M-V": 2.78}, {"member": "fluorinated rutile SnO₂(110), with 9.3 F per nm²", "note": "[Sn with 4 hfac] → [vacancy] + Sn(hfac)₄. With 4 hfac, 2 of the surface's own O have changed site. That state's energy includes this, on which the methods can differ much. With 4 hfac, the Sn atom has moved 5.6 Å from its site, and is already partly removed. By a learned potential, the surface with 4 hfac on its Sn atom and 4 F fewer is metastable by about 0.6 eV. Its own record lists a doubt.", "r²SCAN+rVV10": 3.29, "HSE06-D3(BJ)": 2.49, "rev-vdW-DF2": 1.94, "ωB97M-V": 3.44}, {"member": "β-ZrF₄(-111)", "note": "[Zr with 4 hfac] → [vacancy] + Zr(hfac)₄. With 4 hfac, the Zr atom has moved 4.6 Å from its site, and is already partly removed. Its own record lists a doubt.", "r²SCAN+rVV10": 1.21, "HSE06-D3(BJ)": 1.1, "rev-vdW-DF2": 0.83, "RPBE": -0.85, "ωB97M-V": 1.07}, {"member": "β-ZrF₄(100)", "note": "[Zr with 4 hfac] → [vacancy] + Zr(hfac)₄. With 4 hfac, the Zr atom has moved 3.0 Å from its site, and is already partly removed. By a learned potential, the surface with 4 hfac on its Zr atom and 4 F fewer is metastable by about 0.4 eV. Its own record lists a doubt.", "r²SCAN+rVV10": 2.35, "HSE06-D3(BJ)": 1.0, "ωB97M-V": 2.44}, {"member": "β-ZrF₄(100) with one added ZrF₄ unit", "note": "[Zr with 4 hfac] → [vacancy] + Zr(hfac)₄. It starts from a rebuilt surface, 0.06 eV below the prepared one in r²SCAN+rVV10, in which the Zr atom has 6 F as neighbours. HSE06-D3(BJ), rev-vdW-DF2 and above all RPBE put the prepared surface below the rebuilt one, which shifts their values wherever only one side is rebuilt. Its own record lists a doubt.", "r²SCAN+rVV10": 2.28, "HSE06-D3(BJ)": 1.36, "rev-vdW-DF2": 1.12, "RPBE": -2.95, "ωB97M-V": 2.24}]}, {"quantity": "the energy of the whole removal from this site, in eV", "methods_and_checks": ["A model of a step in thermal atomic layer etching. Materials and reagents are varied systematically, so this pair needn't be a known or workable etch. Each value is the energy of its equation's right side less the left, so a large positive one is a very unfavourable step. What isn't in square brackets is a gas. Each gas is the one written molecule, though some would condense or form dimers, as those of Al and Ga do strongly. Plane-wave PAW DFT, with no zero-point terms. Learned potentials proposed the structures, r²SCAN+rVV10 converged them, and any other method is a single point on those. RPBE has no dispersion term, so can put a state that dispersion binds, as it does a large adsorbed molecule, far too high. This sort missed our check against the temperatures at which chlorosilanes and TiCl₄ begin to etch fluoride powders, which tests only an order. Over 17 cases, the energy of an atom's whole removal from one flat face in r²SCAN+rVV10 put 28 of 38 like pairs (74%) in the measured order, where the mark was 75% and chance gives 50%. Those cases rest on seven slabs, and no other ligand or sort of surface was tested. With two or more ligands on the atom, one search alone can miss a far lower form. "], "members": [{"member": "HfF₄(-111)", "note": "[surface] + 4 Hhfac → [vacancy] + Hf(hfac)₄ + 4 HF. This slab ends otherwise than ZrF₄'s of the same face, with two terminal F on the site for one, so their difference isn't the element's.", "r²SCAN+rVV10": 2.23, "HSE06-D3(BJ)": 2.27, "rev-vdW-DF2": 2.05, "RPBE": 2.47, "ωB97M-V": 1.98}, {"member": "HfF₄(100)", "note": "[surface] + 4 Hhfac → [vacancy] + Hf(hfac)₄ + 4 HF. Its own record lists a doubt.", "r²SCAN+rVV10": 2.92, "HSE06-D3(BJ)": 2.7, "rev-vdW-DF2": 2.39, "RPBE": 2.11, "ωB97M-V": 2.71}, {"member": "HfF₄(100) with one added HfF₄ unit", "note": "[surface] + 4 Hhfac → [vacancy] + Hf(hfac)₄ + 4 HF. It starts from a rebuilt surface, 0.09 eV below the prepared one in r²SCAN+rVV10, in which the Hf atom has 6 F as neighbours. HSE06-D3(BJ), rev-vdW-DF2 and above all RPBE put the prepared surface below the rebuilt one, which shifts their values wherever only one side is rebuilt. Its own record lists a doubt.", "r²SCAN+rVV10": 1.48, "HSE06-D3(BJ)": 1.08, "ωB97M-V": 1.29}, {"member": "SnF₄(001)", "note": "[surface] + 4 Hhfac → [vacancy] + Sn(hfac)₄ + 4 HF. Its own record lists a doubt.", "r²SCAN+rVV10": 4.12, "HSE06-D3(BJ)": 3.95, "rev-vdW-DF2": 3.24, "RPBE": 3.04, "ωB97M-V": 3.83}, {"member": "amorphous HfF₄", "note": "[surface] + 4 Hhfac → [vacancy] + Hf(hfac)₄ + 4 HF. Its own record lists a doubt.", "r²SCAN+rVV10": 2.27, "HSE06-D3(BJ)": 2.2, "rev-vdW-DF2": 1.93, "RPBE": 2.02, "ωB97M-V": 2.08}, {"member": "amorphous HfOF₂", "note": "[surface] + 4 Hhfac → [vacancy] + Hf(hfac)₄ + 4 HF. It starts from a rebuilt surface, 0.24 eV below the prepared one in r²SCAN+rVV10, in which the Hf atom has moved 2.1 Å and has 6 F and 1 O as neighbours. Its own record lists a doubt.", "r²SCAN+rVV10": 2.46, "HSE06-D3(BJ)": 2.12, "rev-vdW-DF2": 1.95, "ωB97M-V": 2.31}, {"member": "amorphous HfO₂ with 6.7 F per nm²", "note": "[surface] + 4 Hhfac → [vacancy] + Hf(hfac)₄ + 4 HF. It starts from a rebuilt surface, 0.21 eV below the prepared one in r²SCAN+rVV10, in which the Hf atom has 5 F and 1 O as neighbours. An O and an F beside that atom have traded sites. Around the vacancy, 1 of the surface's own O has changed site. That state's energy includes this, on which the methods can differ much. The whole face can rebuild to a lower form. Its own record lists a doubt.", "r²SCAN+rVV10": 3.8, "HSE06-D3(BJ)": 3.74, "rev-vdW-DF2": 3.34, "RPBE": 3.28, "ωB97M-V": 3.69}, {"member": "amorphous ZrF₄", "note": "[surface] + 4 Hhfac → [vacancy] + Zr(hfac)₄ + 4 HF. Its own record lists a doubt.", "r²SCAN+rVV10": 2.37, "HSE06-D3(BJ)": 2.33, "rev-vdW-DF2": 2.19, "ωB97M-V": 2.18}, {"member": "fluorinated anatase TiO₂(101), with 10.3 F per nm²", "note": "[surface] + 4 Hhfac → [vacancy] + Ti(hfac)₄ + 4 HF. Around the vacancy, 1 of the surface's own O has changed site. That state's energy includes this, on which the methods can differ much. Its own record lists a doubt.", "r²SCAN+rVV10": 4.23, "HSE06-D3(BJ)": 4.57, "rev-vdW-DF2": 3.81, "RPBE": 3.81, "ωB97M-V": 4.26}, {"member": "fluorinated monoclinic HfO₂(-111), with 18.3 F per nm²", "note": "[surface] + 4 Hhfac → [vacancy] + Hf(hfac)₄ + 4 HF. It starts from a rebuilt surface, 1.19 eV below the prepared one in r²SCAN+rVV10, in which the Hf atom has already come out onto the surface, 6.3 Å from its site, and has 6 F as neighbours. An O and an F have also traded sites 8 Å from that atom, which gives 0.2 eV of that gain. The whole face can rebuild to a lower form. Its own record lists a doubt.", "r²SCAN+rVV10": 2.05, "HSE06-D3(BJ)": 2.06, "rev-vdW-DF2": 1.89, "RPBE": 2.33, "ωB97M-V": 1.89}, {"member": "fluorinated monoclinic ZrO₂(-111), with 18.0 F per nm²", "note": "[surface] + 4 Hhfac → [vacancy] + Zr(hfac)₄ + 4 HF. It starts from a rebuilt surface, 0.85 eV below the prepared one in r²SCAN+rVV10, in which the Zr atom has already come out onto the surface, 6.4 Å from its site, and has 6 F as neighbours. An O and an F have also traded sites 8 Å from that atom, which gives 0.2 eV of that gain. The whole face can rebuild to a lower form. Its own record lists a doubt.", "r²SCAN+rVV10": 2.05, "HSE06-D3(BJ)": 2.06, "rev-vdW-DF2": 1.89, "RPBE": 2.29, "ωB97M-V": 1.91}, {"member": "fluorinated rutile SnO₂(110), with 9.3 F per nm²", "note": "[surface] + 4 Hhfac → [vacancy] + Sn(hfac)₄ + 4 HF. Its own record lists a doubt.", "r²SCAN+rVV10": 5.51, "HSE06-D3(BJ)": 5.64, "rev-vdW-DF2": 4.65, "RPBE": 4.24, "ωB97M-V": 5.52}, {"member": "β-ZrF₄(-111)", "note": "[surface] + 4 Hhfac → [vacancy] + Zr(hfac)₄ + 4 HF. Its own record lists a doubt.", "r²SCAN+rVV10": 2.14, "HSE06-D3(BJ)": 2.01, "rev-vdW-DF2": 1.82, "RPBE": 1.93, "ωB97M-V": 1.95}, {"member": "β-ZrF₄(100)", "note": "[surface] + 4 Hhfac → [vacancy] + Zr(hfac)₄ + 4 HF. Its own record lists a doubt.", "r²SCAN+rVV10": 2.84, "HSE06-D3(BJ)": 2.69, "rev-vdW-DF2": 2.36, "RPBE": 2.05, "ωB97M-V": 2.7}, {"member": "β-ZrF₄(100) with one added ZrF₄ unit", "note": "[surface] + 4 Hhfac → [vacancy] + Zr(hfac)₄ + 4 HF. It starts from a rebuilt surface, 0.06 eV below the prepared one in r²SCAN+rVV10, in which the Zr atom has 6 F as neighbours. HSE06-D3(BJ), rev-vdW-DF2 and above all RPBE put the prepared surface below the rebuilt one, which shifts their values wherever only one side is rebuilt. Its own record lists a doubt.", "r²SCAN+rVV10": 1.49, "HSE06-D3(BJ)": 1.13, "ωB97M-V": 1.32}]}, {"quantity": "the energy of the whole removal from the bulk crystal, in eV", "methods_and_checks": ["A model of a step in thermal atomic layer etching. Materials and reagents are varied systematically, so this pair needn't be a known or workable etch. Each value is the energy of its equation's right side less the left, so a large positive one is a very unfavourable step. What isn't in square brackets is a gas. Each gas is the one written molecule, though some would condense or form dimers, as those of Al and Ga do strongly. Plane-wave PAW DFT, with no zero-point terms. Learned potentials proposed the structures, r²SCAN+rVV10 converged them, and any other method is a single point on those. RPBE has no dispersion term, so can put a state that dispersion binds, as it does a large adsorbed molecule, far too high. This sort missed our check against the temperatures at which chlorosilanes and TiCl₄ begin to etch fluoride powders, which tests only an order. Over 17 cases, the energy of an atom's whole removal from one flat face in r²SCAN+rVV10 put 28 of 38 like pairs (74%) in the measured order, where the mark was 75% and chance gives 50%. Those cases rest on seven slabs, and no other ligand or sort of surface was tested. With two or more ligands on the atom, one search alone can miss a far lower form. "], "members": [{"member": "HfF₄(-111)", "note": "[Hf's share of the crystal] + 4 Hhfac → Hf(hfac)₄ + 4 HF. It doesn't depend on the face.", "r²SCAN+rVV10": 2.0, "HSE06-D3(BJ)": 1.85, "rev-vdW-DF2": 1.68, "RPBE": 1.79, "ωB97M-V": 1.8}, {"member": "HfF₄(100)", "note": "[Hf's share of the crystal] + 4 Hhfac → Hf(hfac)₄ + 4 HF. It doesn't depend on the face. Its own record lists a doubt.", "r²SCAN+rVV10": 2.0, "HSE06-D3(BJ)": 1.85, "rev-vdW-DF2": 1.68, "RPBE": 1.79, "ωB97M-V": 1.8}, {"member": "HfF₄(100) with one added HfF₄ unit", "note": "[Hf's share of the crystal] + 4 Hhfac → Hf(hfac)₄ + 4 HF. It doesn't depend on the face. Its own record lists a doubt.", "r²SCAN+rVV10": 2.0, "HSE06-D3(BJ)": 1.85, "rev-vdW-DF2": 1.68, "RPBE": 1.79, "ωB97M-V": 1.8}, {"member": "SnF₄(001)", "note": "[Sn's share of the crystal] + 4 Hhfac → Sn(hfac)₄ + 4 HF. It doesn't depend on the face. Its own record lists a doubt.", "r²SCAN+rVV10": 1.68, "HSE06-D3(BJ)": 1.65, "rev-vdW-DF2": 1.43, "RPBE": 1.86, "ωB97M-V": 1.5}, {"member": "β-ZrF₄(-111)", "note": "[Zr's share of the crystal] + 4 Hhfac → Zr(hfac)₄ + 4 HF. It doesn't depend on the face. Its own record lists a doubt.", "r²SCAN+rVV10": 1.99, "HSE06-D3(BJ)": 1.88, "rev-vdW-DF2": 1.69, "RPBE": 1.78, "ωB97M-V": 1.83}, {"member": "β-ZrF₄(100)", "note": "[Zr's share of the crystal] + 4 Hhfac → Zr(hfac)₄ + 4 HF. It doesn't depend on the face. Its own record lists a doubt.", "r²SCAN+rVV10": 1.99, "HSE06-D3(BJ)": 1.88, "rev-vdW-DF2": 1.69, "RPBE": 1.78, "ωB97M-V": 1.83}, {"member": "β-ZrF₄(100) with one added ZrF₄ unit", "note": "[Zr's share of the crystal] + 4 Hhfac → Zr(hfac)₄ + 4 HF. It doesn't depend on the face. Its own record lists a doubt.", "r²SCAN+rVV10": 1.99, "HSE06-D3(BJ)": 1.88, "rev-vdW-DF2": 1.69, "RPBE": 1.78, "ωB97M-V": 1.83}], "agreement": {"margin": 0.03, "all methods but RPBE": {"on_each_member's_sign": {"agree": 7, "disagree": 0}, "on_each_pair's_order": {"agree": 6, "disagree": 0, "too_close_to_tell": 15}}, "all methods": {"on_each_member's_sign": {"agree": 7, "disagree": 0}, "on_each_pair's_order": {"agree": 0, "disagree": 6, "too_close_to_tell": 15}}, "HSE06-D3(BJ) against r²SCAN+rVV10": {"on_each_member's_sign": {"agree": 7, "disagree": 0}, "on_each_pair's_order": {"agree": 6, "disagree": 0, "too_close_to_tell": 15}, "mean_difference": -0.116, "mean_absolute_difference_as_percent_of_the_mean_size": 5.9, "mean_absolute_difference_in_changes_between_members_as_percent_of_their_mean_size": 48.5}, "rev-vdW-DF2 against r²SCAN+rVV10": {"on_each_member's_sign": {"agree": 7, "disagree": 0}, "on_each_pair's_order": {"agree": 6, "disagree": 0, "too_close_to_tell": 15}, "mean_difference": -0.301, "mean_absolute_difference_as_percent_of_the_mean_size": 15.5, "mean_absolute_difference_in_changes_between_members_as_percent_of_their_mean_size": 27.3}, "ωB97M-V against r²SCAN+rVV10": {"on_each_member's_sign": {"agree": 7, "disagree": 0}, "on_each_pair's_order": {"agree": 6, "disagree": 0, "too_close_to_tell": 15}, "mean_difference": -0.18, "mean_absolute_difference_as_percent_of_the_mean_size": 9.2, "mean_absolute_difference_in_changes_between_members_as_percent_of_their_mean_size": 24.2}, "RPBE against r²SCAN+rVV10": {"on_each_member's_sign": {"agree": 7, "disagree": 0}, "on_each_pair's_order": {"agree": 0, "disagree": 6, "too_close_to_tell": 15}, "mean_difference": -0.154, "mean_absolute_difference_as_percent_of_the_mean_size": 10.5, "mean_absolute_difference_in_changes_between_members_as_percent_of_their_mean_size": 118.2}}}]}